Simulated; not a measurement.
{"formula": "Na3Mg2NpO6", "space_group": "C2/m", "property": "relaxed structure and formation energy", "method": {"name": "r²SCAN", "program": "dft", "known_error": "On compounds of Pa to Cm in our tests, with or without rVV10, it missed over 50 measured formation enthalpies by 0.07 to 0.08 eV per atom and 147 volumes by 2.2% on average."}, "notes": ["A learned potential took the relaxation's first steps, and DFT finished it. No distortion of lower symmetry was looked for, except any that an order of spins or orbitals brings, so the crystal may be unstable against one.", "The values with spin–orbit coupling rest on a further run, with no atom moved and the spins started along c. All the others leave it out. With Pa to Cm we haven't tested the coupling's effect on the formation energy against measurement, and it can differ much between functionals and between programs.", "The hull is built from a list of measured and predicted phases of these elements, in the same method. Most of those were relaxed by a learned potential and then loosely by DFT, which in a few left the potential's cell as it was.", "In our tests the cohesive energies of Th to Cm missed by up to 1 eV per atom.", "A label such as Na1 counts that element's sites, in the structure's order.", "The formation energy is relative to bcc Na, hcp Mg, α-Np and O₂ molecules.", "Our list of phases has no other structure of this formula, so none was compared.", "A partly filled 5f shell has several states in r²SCAN, and a calculation can end in one that is up to 0.1 eV per atom above the lowest, with another gap and another ranking of the magnetic orders.", "The moments on neptunium are the spins alone, without the orbital moment, which opposes the spin and is usually as large or larger. The real moments on neptunium, and their order, may be quite different, or they may vanish.", "Neptunium has no stable isotope, so this crystal is radioactive.", "r²SCAN can choose the wrong magnetic order, or give one to a crystal that really has none."], "caution": "Some of these results are doubtful; see the notes after them.", "values": {"formation_energy_eV_per_atom": -2.643, "energy_above_hull_meV_per_atom": 42, "cohesive_energy_eV_per_atom": 4.98, "band_gap_eV": 1.08, "gap_is_direct": true, "least_direct_gap_eV": 1.08, "density_g_per_cm3": 5.29, "volume_Å3_per_atom": 11.79, "magnetic_order": "ferromagnetic", "kind_of_order_is_decided_in_this_method": false, "net_moment_μB_per_formula_unit": 2.0, "formation_energy_with_spin_orbit_eV_per_atom": -2.658, "band_gap_with_spin_orbit_eV": 1.01, "dimensions_of_bonding": 3, "is_polar": false, "nearest_neighbours_Å": {"Mg–O": 2.14, "Np–O": 2.14, "Na–O": 2.37}, "neighbours": {"Na1": "6 O (2 at 2.41 and 4 at 2.42 Å) [NaO₆ octahedron, angles 82 to 98°]", "Na2": "6 O (2 at 2.37, 2 at 2.42 and 2 at 2.48 Å) [NaO₆ octahedron, angles 81 to 101°]", "Mg": "6 O (2 at 2.14, 2 at 2.15 and 2 at 2.16 Å) [MgO₆ octahedron, angles 85 to 95°]", "Np": "6 O (2 at 2.14 and 4 at 2.15 Å) [NpO₆ octahedron, angles 85 to 95°]", "O1": "1 Np at 2.14 Å, 2 Mg at 2.15 Å and 3 Na (1 at 2.41 and 2 at 2.48 Å)", "O2": "2 Mg at 2.14 and 2.16 Å, 1 Np at 2.15 Å and 3 Na (1 at 2.37 and 2 at 2.42 Å)"}, "shortest_distances_of_other_pairs_Å": {"Na–Na": 3.09, "Mg–Np": 3.17, "Mg–Mg": 3.17, "Na–Mg": 3.22, "Na–Np": 3.29}, "lowest_mixture_of_other_formulas": [{"formula": "Na3NpO4", "space_group": "Fmmm", "share_of_atoms": 0.667, "formation_energy_eV_per_atom": -2.541}, {"formula": "MgO", "space_group": "Fm-3m", "share_of_atoms": 0.333, "formation_energy_eV_per_atom": -2.973, "structure_is_from": "the Materials Project"}], "energy_above_that_mixture_meV_per_atom": 42}, "structure": {"cell": {"a": 5.493, "b": 9.504, "c": 5.706, "beta": 108.17}, "sites": [["Na", "2a", 0, 0, 0], ["Na", "4g", 0, 0.3247, 0], ["Mg", "4h", 0, 0.167, 0.5], ["Np", "2d", 0, 0.5, 0.5], ["O", "4i", 0.2352, 0, 0.7069], ["O", "8j", 0.2373, 0.3337, 0.7082]], "relaxed_in": "r²SCAN", "before_relaxation": {"source": "a calculated one from the Alexandria database", "space_group": "C2/m", "cell": {"a": 5.531, "b": 9.611, "c": 5.796, "beta": 108.25}, "sites": [["Na", "2a", 0, 0, 0], ["Na", "4g", 0, 0.3254, 0], ["Mg", "4h", 0, 0.1668, 0.5], ["Np", "2d", 0, 0.5, 0.5], ["O", "4i", 0.2377, 0, 0.7065], ["O", "8j", 0.2346, 0.3341, 0.7066]]}}, "notes_on_the_results": {"notes": ["The lowest orders that were compared lie within 1 meV per magnetic atom of each other, so in this method the crystal would order only below about 10 K, if at all, unless other pairs of spins couple more strongly.", "Through its 6 O, each Na shares edges with 6 Na, 4 Mg and 2 Np, and corners with 4 Mg and 2 Np. Through its 6 O, Mg shares edges with 6 Na, 3 Mg and 3 Np, and corners with 6 Na. Through its 6 O, Np shares edges with 6 Na and 6 Mg, and corners with 6 Na.", "The magnetic order is undecided, since the lowest states are too close to rank with confidence.", "The band gap is direct, at the zone-boundary point k = (0, 0, 0.5). Both edges of the gap belong to the majority spin. r²SCAN puts the filled 5f levels of neptunium too high and the empty ones too low, so the real gap may be much wider than r²SCAN's, as it was by 1.5 to 2 eV in our tests of three dioxides. Here k is in the reciprocal axes of the conventional cell."]}, "run_times": {"relaxation_and_ground_state": ["The learned potential PET-OMat, first guess at the structure, which DFT may not use (12 atoms): 8 s on 4 vCPUs (Intel Xeon).", "r²SCAN single point, 9 runs: from 6 s (12 atoms, 36 k-points, light settings) to 59 s (24 atoms, 18 k-points, spin-polarised, light settings) on 4 vCPUs (Intel Xeon), summing to 5.2 min.", "r²SCAN single point, 10 runs (spin-polarised): from 20 s (24 atoms, 18 k-points, light settings) to 73 s (24 atoms, 147 k-points) on 16 vCPUs (Intel Xeon), summing to 5.5 min.", "r²SCAN relaxation (12 atoms, 80 k-points, spin-polarised, 7 steps): 57 s on 16 vCPUs (Intel Xeon).", "r²SCAN single point with band energies, 2 runs (12 atoms, 294 k-points, spin-polarised): 30 s (bands at 17 k-points) and 43 s (bands at 151 k-points) on 16 vCPUs (Intel Xeon).", "r²SCAN single point with band energies (12 atoms, 36 k-points, bands at 14 k-points, spin-polarised): 36 s on 4 vCPUs (Intel Xeon).", "r²SCAN+SOC single point with band energies (12 atoms, 36 k-points, bands at 14 k-points): 50 s on 16 vCPUs (Intel Xeon).", "Together these used 2.7 vCPU-hours."]}}